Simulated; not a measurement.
{"formula": "Y2CoNi3Ge4", "space_group": "P-4m2", "property": "relaxed structure and formation energy", "method": {"name": "r²SCAN", "program": "dft", "known_error": "On magnetic metals in our tests, it missed measured formation enthalpies by 0.08 eV per atom and volumes by 2% on average. Its competing phases and elements may have used any of our builds. Put on one zero, their energies agreed within 0.13 meV per atom in nine of ten, but about one magnetic run in fifty ended in another state."}, "notes": ["A learned potential took the relaxation's first steps, and DFT finished it. No distortion of lower symmetry was looked for, except any that an order of spins or orbitals brings, so the crystal may be unstable against one.", "The hull is built from a list of measured and predicted phases of these elements, in the same method. Most of those were relaxed by a learned potential and then loosely by DFT, which in a few left the potential's cell as it was.", "In our tests the cohesive energies of 22 transition metals missed by 0.4 eV per atom on average, and a compound carries its elements' errors in proportion.", "The states at the Fermi level are averaged over about 0.1 eV.", "A label such as Ni1 counts that element's sites, in the structure's order.", "Our list of phases has no other structure of this formula, so none was compared.", "r²SCAN puts the magnetic metals Cr, Fe and Co too low in energy beside many of their compounds, so one that has been made can seem unstable, most of all where that element is among its competing phases. In our tests, the formation energies of CoSb, Co₂P, Zr₂Co, HfCo₂, FeGe, FeSi and Cr₃Si lay about 0.1 to 0.2 eV per atom above measured ones, but those of Pt's alloys with Cr or Fe (CrPt₃, FePt, FePt₃ and Fe₃Pt) lay about as far below.", "r²SCAN can give a metal moments that are too large, or that the real one lacks, and can choose the wrong order."], "values": {"formation_energy_eV_per_atom": -0.676, "energy_above_hull_meV_per_atom": 0, "cohesive_energy_eV_per_atom": 4.92, "band_gap_eV": 0.0, "states_at_fermi_level_per_eV_per_atom": 0.46, "unenhanced_sommerfeld_coefficient_mJ_per_K2_per_mol_of_atoms": 1.08, "density_g_per_cm3": 7.41, "volume_Å3_per_atom": 15.77, "magnetic_order": "antiferromagnetic", "kind_of_order_is_decided_in_this_method": true, "net_moment_μB_per_formula_unit": 0.0, "dimensions_of_bonding": 3, "is_polar": false, "nearest_neighbours_Å": {"Ni–Ge": 2.35, "Co–Ge": 2.38, "Y–Ge": 3.08}, "neighbours": {"Y": "8 Ge (4 at 3.08 and 4 at 3.16 Å), 6 Ni (4 at 3.10 and 2 at 3.14 Å) and 2 Co at 3.14 Å [1 more Ge at 3.66 Å]", "Co": "4 Ge at 2.38 Å, 4 Ni at 2.86 Å and 4 Y at 3.14 Å", "Ni1": "4 Ge at 2.38 Å, 4 Co at 2.86 Å and 4 Y at 3.14 Å", "Ni2": "5 Ge (1 at 2.35 and 4 at 2.36 Å) and 4 Y at 3.10 Å", "Ge1 and Ge2": "4 Ni at 2.36 Å, 4 Ge at 2.86 Å and 4 Y at 3.16 Å [distorted cuboctahedron]", "Ge3": "3 Ni (1 at 2.35 and 2 at 2.38 Å), 2 Co at 2.38 Å and 4 Y at 3.08 Å [1 more Y at 3.66 Å]"}, "shortest_distances_of_other_pairs_Å": {"Ni–Ni": 3.75}, "lowest_mixture_of_other_formulas": [{"formula": "YNi2Ge2", "space_group": "I4/mmm", "share_of_atoms": 0.75, "formation_energy_eV_per_atom": -0.717, "structure_is_from": "the Materials Project"}, {"formula": "YCo2Ge2", "space_group": "I4/mmm", "share_of_atoms": 0.25, "formation_energy_eV_per_atom": -0.557, "structure_is_from": "the Materials Project"}], "energy_above_that_mixture_meV_per_atom": 0}, "structure": {"cell": {"a": 4.039, "c": 9.665}, "sites": [["Y", "2g", 0, 0.5, 0.2486], ["Co", "1a", 0, 0, 0], ["Ni", "1b", 0.5, 0.5, 0], ["Ni", "2g", 0, 0.5, 0.6261], ["Ge", "1c", 0.5, 0.5, 0.5], ["Ge", "1d", 0, 0, 0.5], ["Ge", "2g", 0, 0.5, 0.8696]], "relaxed_in": "r²SCAN", "before_relaxation": {"source": "a calculated one from the Alexandria database", "space_group": "P-4m2", "cell": {"a": 4.063, "c": 9.753}, "sites": [["Y", "2g", 0, 0.5, 0.249], ["Co", "1a", 0, 0, 0], ["Ni", "1b", 0.5, 0.5, 0], ["Ni", "2g", 0, 0.5, 0.6291], ["Ge", "1c", 0.5, 0.5, 0.5], ["Ge", "1d", 0, 0, 0.5], ["Ge", "2g", 0, 0.5, 0.8707]]}}, "notes_on_the_results": {"notes": ["The formation energy is relative to hcp Y (ferromagnetic in r²SCAN, unlike the real metal; the moments lower that metal by about 40 meV per Y atom), ferromagnetic fcc Co (lower in r²SCAN than its usual form), ferromagnetic fcc Ni and diamond Ge."]}, "run_times": {"relaxation_and_ground_state": ["The learned potential PET-OMat, first guess at the structure, which DFT may not use (10 atoms): 13 s on 4 vCPUs (AMD EPYC).", "r²SCAN single point, 10 runs: from 10 s (10 atoms, 196 k-points, light settings) to 46 s (20 atoms, 108 k-points, spin-polarised, light settings) on 4 vCPUs (AMD EPYC), summing to 4.7 min.", "r²SCAN single point, 6 runs (spin-polarised): from 14 s (10 atoms, 576 k-points) to 72 s (40 atoms, 128 k-points, light settings) on 16 vCPUs (AMD EPYC), summing to 3.3 min.", "r²SCAN relaxation, 3 runs (spin-polarised): from 24 s (10 atoms, 256 k-points, 5 steps) to 68 s (20 atoms, 288 k-points, 4 steps) on 16 vCPUs, summing to 2.3 min.", "r²SCAN single point with band energies (20 atoms, 288 k-points, bands at 88 k-points, spin-polarised): 60 s on 16 vCPUs (AMD EPYC).", "Together these used 2.1 vCPU-hours."]}}